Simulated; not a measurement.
{"material": "A free film of rock salt (Fm-3m) AlN with (110) faces, 3 layers of cations thick, at its crystal's own lattice, bare", "series": ["A free film of rock salt (Fm-3m) AlN with (110) faces, at its crystal's own lattice, bare. What changes is the thickness.", "A free film of a compound in the phase rock salt (Fm-3m) with (110) faces, 3 layers of cations thick, at its crystal's own lattice, bare. What changes is the compound."], "method": "Plane-wave PAW DFT in VASP 6.6.1, with static nuclei and a 600 eV cutoff, on a neutral periodic film of Al3N3 with 14 Å of vacuum and a dipole correction. It was cut from the crystal's r²SCAN+rVV10 structure (indexed on a cell of 4.030, 4.030 and 4.030 Å at 90.0°, 90.0° and 90.0°), with a face of 2.850 × 4.030 Å at 90.0°. Energies are on a 5×2 k-mesh that is shifted off Γ. Levels are on a 6×4 one with Γ, which can miss a band's edge, and so are HSE06's energies, as differences from r²SCAN+rVV10's. One-shot HSE06 is HSE06's energy and levels on r²SCAN+rVV10's orbitals, without self-consistency. There is no vibrational energy, substrate or electrode. The learned potential PET-MAD, with an electrostatic term of ours, relaxed 124 arrangements of a face on 1 cut between the layers of cations, with the inside held, and then 10 whole films. It also relaxed 4 starts made from the forms that like films take at another thickness or strain, in a smaller cell or in a like compound. With steps from PET-MAD, r²SCAN+rVV10 relaxed 2 structures, and this is the lowest that keeps the phase. The others ended -0.92 eV from it. No larger cell was searched, and no other phase unless this film or a like one fell into it. Every atom was free, with no symmetry. The other functionals' values are single points on that structure and on its crystal's. By our own marks, a film keeps its phase if at most a twentieth of its middle layers' bonds break, as few are new, and as vectors they lie within 0.35 Å of the crystal's on average. A bond that moves by over 1.2 Å counts as broken.", "known_errors": ["r²SCAN+rVV10's bare surface energies, as means over Wulff shapes, against 17 measured on oxides, nearly all by calorimetry on powders: 28% off on average (our mark is 25%), and 7 are too large in size; the changes between them are 79% off (mark 50%), and 37 of 49 go the right way. This missed our marks. The measurements disagree too: monoclinic ZrO2 has 3.45 J/m² by its heat of solution (Radha et al., 2009), and 1.93 by that of adsorbing water (Drazin and Castro, 2015).", "r²SCAN+rVV10's shifts of the outer atoms, against 18 from diffraction on TiO2, Al2O3, MgO and ZnO: 64% off on average (our mark is 40%), and 12 are too large in size; 16 of 18 have the right sign. This missed our marks.", "The crystals' ionisation energies in HSE06, one-shot or self-consistent, against 9 from photoemission on oxides and GaN: 7% off on average (our mark is 10%), and 3 are too large in size; the changes between them are 71% off (mark 50%), and 24 of 27 go the right way. This missed our marks.", "A search with twice the effort, from another seed, found a lower form, by over 0.02 J/m², in 0 of 40 bare films that keep their phase. The largest gain was 0.00 J/m², or 0% of their mean surface energy.", "The records give the forms so found, but a film with no such start may have missed as much.", "In PBEsol, Quantum ESPRESSO's energies for each area differ from VASP's by 1.1% on average, in 82 of our bare films.", "On average over the 39 of our bare AlN films that had both, one-shot HSE06 differs from self-consistent HSE06 by 0.2% in the energy for each area, +0.12 eV (+1.9%) in the ionisation energy and +0.01 eV (+0.3%) in the gap."], "doubts": ["Some of these results are doubtful; see the notes after them."], "thickness_at_the_crystal's_density_nm": 0.43, "r²SCAN+rVV10_phase": "Of the 6 bonds that its middle has as cut, it has broken 0, and it has made 0 new. As vectors they lie 0.06 Å from the crystal's. The coordination there is 6.0. So it keeps its phase. It is only metastable, as another film that was found lies 0.92 eV a cell (306 meV per cation) lower in r²SCAN+rVV10, at the same lattice. Of the 6 bonds that that one's middle has as cut, it has broken 6, and it has made 1 new. As vectors they lie 1.74 Å from the crystal's. The coordination there is 3.9. So it has left its phase, as it was cut.", "energies": {"about": "The film's energy over that of its crystal, for the area of its two faces, so it's their mean.", "surface_energy_J_per_m2": {"r²SCAN+rVV10": 4.121, "r²SCAN": 3.888, "PBEsol": 3.731, "LDA": 3.911, "one-shot HSE06": 3.893, "HSE06": 3.878, "spread_as_percent_of_the_main_value": 9}, "the_compound's_usual_phase": "wurtzite (P6₃mc)", "the_film's_energy_over_that_phase's_crystal_meV_per_cation": {"r²SCAN+rVV10": 2258.4, "r²SCAN": 2188.8, "PBEsol": 1990.0, "LDA": 2057.1, "one-shot HSE06": 2174.6, "HSE06": 2166.3}, "its_own_crystal's_part_of_that_meV_per_cation": {"r²SCAN+rVV10": 289.1, "r²SCAN": 331.0, "PBEsol": 207.2, "LDA": 188.1, "one-shot HSE06": 314.4, "HSE06": 313.3}}, "r²SCAN+rVV10_stress": {"about": "The film's stress beyond its crystal's, as the mean of its two faces. It's positive where a face would shrink, and x is along the cell's first axis.", "surface_stress_N_per_m": {"xx": -6.7, "yy": 12.39, "xy": 0.05}}, "levels_eV": {"the_top's_vacuum_over_the_bottom's": {"r²SCAN+rVV10": 0.0, "r²SCAN": 0.0, "PBEsol": 0.0, "LDA": 0.0}, "a_triplet's_energy_over_this_state_in_r²SCAN+rVV10": "about 1.5. "}, "r²SCAN+rVV10_structure": {"about": "Coordinations are Hoppe's effective ones, with their weighted bond lengths. An anion's charge is Bader's, with its hydrogens'. A face's anions are those down to 1.2 Å under its outer layer of cations.", "space_group_within_0.05_A": "Pmmm", "its_cut_leaves_two_like_faces": true, "the_crystal": {"coordination": 6.0, "bond_A": 2.015, "bader_charge_e": 2.48, "anions": ["1 N on 6 cations at 2.01 Å, -2.48 e"]}, "layers_of_cations_from_the_top": {"coordination": [4.0, 6.0, 4.0], "bond_A": [1.983, 1.997, 1.983], "bader_charge_e": [2.26, 2.45, 2.26]}, "spacings_between_them_A": [1.34, 1.34], "their_changes_from_the_crystal's_percent": [-5.9, -5.9], "each_face's_anions_and_any_foreign_ones_inside": {"top": ["1 N on 4 cations at 2.00 Å, -2.22 e"], "bottom": ["1 N on 4 cations at 2.00 Å, -2.22 e"]}, "cell_A": [[2.85, 0.0, 0.0], [0.0, 4.03, 0.0], [0.0, 0.0, 16.8]], "fractional_positions": {"N": "0.4992 0.9993 0.5825; 0.9992 0.4993 0.5000; 0.4992 0.9993 0.4175", "Al": "0.4992 0.4993 0.5798; 0.9992 0.9993 0.5000; 0.4992 0.4993 0.4202"}}, "notes_on_the_results": {"doubts": ["The gap of the film is closed in r²SCAN+rVV10, so electrons may have moved between its faces or into empty states. Its k-mesh is then too coarse, so its energies and the vacuum's step are unsure, and no band edge is given.", "Any faces with which it leaves its phase are passed over, so its faces needn't be those that it has at other thicknesses.", "No barrier towards the lower film was calculated, so this one may only rest on a shoulder on the way there."]}, "run_times": ["a crystal's r²SCAN+rVV10 relaxation in VASP, with steps from PET-MAD, 4 runs (2 to 4 atoms): 84 to 162 s each on 8 vCPUs (AMD EPYC).", "a search of the faces with the learned potential PET-MAD, 2 runs (6 atoms): 40 to 42 s each on 16 vCPUs (AMD EPYC, Intel Xeon).", "a film's r²SCAN+rVV10 relaxation in VASP, with steps from PET-MAD, 2 runs (6 atoms): 90 to 169 s each on 8 vCPUs (AMD EPYC, Intel Xeon).", "relaxations with the learned potential PET-MAD, 2 runs (6 atoms): 29 to 35 s each on 8 vCPUs (AMD EPYC).", "a film's single points in VASP, in r²SCAN+rVV10, r²SCAN, PBEsol and the LDA, with Bader's charges by critic2 (6 atoms): 190 s on 8 vCPUs (AMD EPYC).", "a film's r²SCAN+rVV10 single point in VASP, as a triplet (6 atoms): 82 s on 8 vCPUs (Intel Xeon).", "a film's one-shot HSE06 single point in VASP, after one in r²SCAN+rVV10 (6 atoms): 461 s on 8 vCPUs (Intel Xeon).", "a film's HSE06 single point in VASP, after one in r²SCAN+rVV10 (6 atoms): 342 s on 16 vCPUs (AMD EPYC).", "a crystal's single points in VASP, in r²SCAN+rVV10, r²SCAN, PBEsol and the LDA, with Bader's charges by critic2, 3 runs (2 to 4 atoms): 77 to 229 s each on 8 vCPUs (AMD EPYC).", "a crystal's one-shot HSE06 single point in VASP, after one in r²SCAN+rVV10, 3 runs (2 to 4 atoms): 55 to 73 s each on 8 vCPUs (AMD EPYC).", "a crystal's HSE06 single point in VASP, after one in r²SCAN+rVV10, 3 runs (2 to 4 atoms): 232 to 517 s each on 16 vCPUs (AMD EPYC).", "a crystal's r²SCAN+rVV10 relaxation in VASP, with steps from PET-MAD (8 atoms): 309 s on 16 vCPUs (AMD EPYC)."]}